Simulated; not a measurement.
{"formula": "SrSn2Sb", "space_group": "P4/mmm", "property": "plasma frequency and Fermi velocity", "method": {"name": "r²SCAN+rVV10", "program": "The DFT code and BoltzTraP2 26.3.1", "known_error": "In our tests on 28 metals, its plasma frequencies missed the measured ones by 13% in the median and were mostly too high, most of all in the magnets Fe and FeSn, at 1.7 and 2.6 times the measured."}, "notes": ["BoltzTraP2 interpolated the bands from 1122 irreducible k-points. The sums over the Fermi surface are at 300 K, without spin–orbit coupling. The plasma frequency is Drude's, unscreened. All electrons are taken to have one mean free path λ, which isn't calculated. Correlations that make electrons heavier are left out."], "structure": {"cell": {"a": 4.723, "c": 5.079}, "sites": [["Sr", "1a", 0, 0, 0], ["Sn", "2e", 0, 0.5, 0.5], ["Sb", "1c", 0.5, 0.5, 0]], "relaxed_in": "r²SCAN+rVV10", "starting_structure": "a calculated one from the Alexandria database"}, "values": {"plasma_frequency_eV": 6.73, "rms_fermi_velocity_1e5_m_per_s": 9.78, "resistivity_times_mean_free_path_1e-16_ohm_m2": 11.5, "lowest_plasma_frequency_eV": 5.91, "highest_plasma_frequency_eV": 8.13, "resistivity_times_mean_free_path_along_best_axis_1e-16_ohm_m2": 8.2, "resistivity_times_mean_free_path_along_worst_axis_1e-16_ohm_m2": 14.3}, "ground_state": {"method": "r²SCAN+rVV10", "program": "dft", "energy_above_hull_meV_per_atom": 134, "magnetic_order": "none"}, "notes_on_the_results": {"notes": ["The plasma frequency is 5.91 eV in the ab plane and 8.13 along c, with a root mean square of 6.73. On their own k-mesh, these sums have 0.51 states per eV and atom at the Fermi level.", "The resistivity times λ is 14.3 × 10⁻¹⁶ Ω m² in the ab plane and 8.20 along c, with a harmonic mean of 11.5."]}, "run_times": {"this_property": ["r²SCAN+rVV10 single point with band energies, 2 runs (4 atoms, 360 k-points): 7 s (bands at 75 k-points) and 10 s (bands at 180 k-points) on 4 vCPUs (AMD EPYC).", "r²SCAN+rVV10 single point with band energies, 5 runs (4 atoms, 360 k-points): from 6 s (bands at 432 k-points) to 10 s (bands at 1,122 k-points) on 16 vCPUs, summing to 35 s.", "BoltzTraP2, band interpolation and Boltzmann transport, 4 runs (4 atoms, 4 bands): from 8 s (75 irreducible k-points) to 16 s (1,122 irreducible k-points) on 4 vCPUs (AMD EPYC), summing to 42 s.", "Together these used 13 vCPU-minutes."]}}